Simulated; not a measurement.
{"formula": "Zr2Cd", "space_group": "I4/mmm", "property": "orbital make-up of the electronic states", "method": {"name": "r²SCAN, with Löwdin's projections of the states", "program": "our DFT code", "known_error": "In our tests on 61 crystals, our DFT code and VASP agreed within 0.05 eV on a centre and 1 point on a share nine times in ten, but another choice of orbitals often changes a share by 10 to 60% of itself, and typically moves a centre by 0.1 eV, or by 0.3 for an early metal's d and 0.7 for a metal's p."}, "notes": ["Our DFT code projects the states on free atoms' orbitals, made orthogonal by Löwdin's method, and our own script averages over energy, so counts and shares are approximate.", "A shell's centre is the mean energy of the middle 80% of its filled states, over all its element's atoms, and its marks are the means around their 10% and 90% points. Its count includes its share of the bonds, so a formally empty shell has one too.", "In our tests against measurement (in arXiv:1505.05245 and arXiv:2007.11150), r²SCAN put the d states of Zn and Cd 1.6 to 3.2 eV too high.", "Energies are from the Fermi level, and states are counted down to −17 eV. A shell may have gaps between its marks, so its centre is a mean and needn't be a level. Weight in a distant band can pull a mark far out, and the centre too.", "Densities of states are of both spins, and are converged to about 5%, except beside narrow peaks and in dips. Those at the Fermi level are averaged over about 0.1 eV, so beside a steep edge they take in its tail.", "The rest of the states lies in shells that aren't named, such as most elements' outer s, or in no orbital, as between the atoms. Most metals' empty p shells aren't projected on, so their neighbours' counts and shares take in part of that weight."], "structure": {"cell": {"a": 3.091, "c": 13.974}, "sites": [["Zr", "4e", 0, 0, 0.3313], ["Cd", "2a", 0, 0, 0]], "relaxed_in": "r²SCAN", "starting_structure": "a calculated one from the Materials Project"}, "values": {"filled_shells": {"Zr 4d": {"electrons_per_atom": 3.2, "centre_eV": -1.37, "lower_mark_eV": -3.0, "upper_mark_eV": -0.3}, "Cd 4d": {"electrons_per_atom": 9.9, "centre_eV": -8.92, "lower_mark_eV": -9.3, "upper_mark_eV": -8.6}}, "states_at_the_fermi_level_per_eV_per_atom": 0.87, "mean_states_per_eV_per_atom_in_ranges_from_the_fermi_level": {"−1.5 to 0 eV": 1.0, "−0.3 to 0 eV": 0.98, "0 to 0.3 eV": 0.64, "0 to 1.5 eV": 0.76}, "shares_at_the_fermi_level_percent": {"Zr 4d": 78, "the rest": 22}, "states_at_the_fermi_level_per_eV_per_atom_of_its_element": {"Zr 4d": 1.02, "Cd 4d": 0.01}}, "ground_state": {"method": "r²SCAN", "program": "our DFT code", "energy_above_hull_meV_per_atom": 0, "magnetic_order": "none"}, "notes_on_the_results": {"notes": ["Within 1.5 eV of the Fermi level the density of states, per eV and atom and averaged over about 0.1 eV, is highest (1.33) at +0.60 eV. It stays above half of that from +0.38 to +1.08 eV. Within 1.5 eV of the Fermi level it is lowest (0.56) at +1.40 eV."]}, "run_times": {"this_property": ["Our DFT code, r²SCAN single point with density of states (3 atoms, 12×12×12 k-mesh, 22×22×22 k-mesh for the density of states): 23 s on 4 vCPUs (AMD EPYC)."]}}